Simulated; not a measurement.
{"formula": "FeI3Cl4", "space_group": "Imm2", "property": "relaxed structure and formation energy", "method": {"name": "r²SCAN+U+rVV10 (U = 2.5 eV on Fe)", "program": "dft", "known_error": "On oxides and halides with a U in our tests, it missed measured formation enthalpies by 0.03 eV per atom and volumes by 2% on average. Its competing phases and elements may have used any of our builds. Put on one zero, their energies agreed within 0.13 meV per atom in nine of ten, but about one magnetic run in fifty ended in another state."}, "notes": ["A learned potential took the relaxation's first steps, and DFT finished it. No distortion of lower symmetry was looked for, except any that an order of spins or orbitals brings, so the crystal may be unstable against one.", "The values with spin–orbit coupling rest on a further run, with no atom moved and the spins started along c. All the others leave it out.", "The hull is built from a list of measured and predicted phases of these elements, in the same method. Most of those were relaxed by a learned potential and then loosely by DFT, which in a few left the potential's cell as it was.", "The energies of the metals with a U, and of O₂, F₂ and Cl₂, each have a shift that is fitted to measured formation enthalpies.", "A label such as I1 counts that element's sites, in the structure's order.", "The formation energy is relative to Fe's fitted energy, solid I₂ and Cl₂'s fitted energy.", "Our list of phases has no other structure of this formula, so none was compared.", "Its gap is called direct or indirect in the zone of the magnetic cell, which is twice as large as the crystal's primitive cell and folds its bands.", "In our tests on five chlorides and bromides, the gap in r²SCAN with a U was up to 1.5 eV too narrow.", "r²SCAN+U+rVV10 can choose the wrong magnetic order, or give one to a crystal that really has none."], "values": {"formation_energy_eV_per_atom": -0.468, "energy_above_hull_meV_per_atom": 113, "band_gap_eV": 1.24, "gap_is_direct": false, "least_direct_gap_eV": 1.28, "density_g_per_cm3": 3.31, "volume_Å3_per_atom": 36.31, "magnetic_order": "antiferromagnetic", "kind_of_order_is_decided_in_this_method": true, "net_moment_μB_per_formula_unit": 0.0, "formation_energy_with_spin_orbit_eV_per_atom": -0.473, "band_gap_with_spin_orbit_eV": 1.15, "dimensions_of_bonding": 0, "is_polar": true, "nearest_neighbours_Å": {"Fe–Cl": 2.18, "I–I": 2.73}, "neighbours": {"Fe": "4 Cl (2 at 2.18 and 2 at 2.24 Å) [FeCl₄ tetrahedron]", "I1": "2 I at 2.73 Å (97° apart)", "I2": "1 I at 2.73 Å and 1 Cl at 2.87 Å (I–I–Cl 163°)", "Cl1": "1 Fe at 2.18 Å", "Cl2": "1 Fe at 2.24 Å and 1 I at 2.87 Å (Fe–Cl–I 156°)"}, "lowest_mixture_of_other_formulas": [{"formula": "FeCl3", "space_group": "R-3", "share_of_atoms": 0.5, "formation_energy_eV_per_atom": -1.054, "structure_is_from": "the Materials Project"}, {"formula": "I3Cl", "space_group": "Pmmn", "share_of_atoms": 0.5, "formation_energy_eV_per_atom": -0.109, "structure_is_by_analogy": true}], "energy_above_that_mixture_meV_per_atom": 113}, "structure": {"cell": {"a": 8.727, "b": 10.801, "c": 6.164}, "sites": [["Fe", "2a", 0, 0, 0], ["I", "2b", 0, 0.5, 0.1055], ["I", "4d", 0, 0.31, 0.3979], ["Cl", "4c", 0.2024, 0, 0.2063], ["Cl", "4d", 0, 0.1715, 0.7957]], "relaxed_in": "r²SCAN+U+rVV10 (U = 2.5 eV on Fe)", "before_relaxation": {"source": "a calculated one from the Alexandria database", "space_group": "Imm2", "cell": {"a": 10.211, "b": 11.845, "c": 5.941}, "sites": [["Fe", "2a", 0, 0, 0], ["I", "2b", 0, 0.5, 0.1529], ["I", "4d", 0, 0.319, 0.4526], ["Cl", "4c", 0.177, 0, 0.2006], ["Cl", "4d", 0, 0.1576, 0.7914]]}}, "notes_on_the_results": {"notes": ["The strongest bonds, judged by their lengths, form separate FeCl₄ and I₃ groups, and the shortest contact between those is I–Cl at 2.87 Å.", "Occupations of the d shells' natural orbitals, out of 1 for each spin, with U = 2.5 eV on Fe: Fe, majority 1.00 × 2, 0.99 × 3 and minority 0.27, 0.24, 0.23, 0.14, 0.12."]}, "run_times": {"relaxation_and_ground_state": ["The learned potential PET-OMat, first guess at the structure, which DFT may not use (8 atoms): 8 s on 4 vCPUs (Intel Xeon).", "r²SCAN+U+rVV10 single point, 11 runs (spin-polarised): from 13 s (8 atoms, 32 k-points, light settings) to 52 s (8 atoms, 96 k-points, light settings) on 4 vCPUs, summing to 4.4 min.", "r²SCAN+U+rVV10 single point, 3 runs (16 atoms, spin-polarised, light settings): from 10 s (36 k-points) to 35 s (40 k-points) on 16 vCPUs, summing to 65 s.", "r²SCAN+U+rVV10 relaxation, 4 runs (spin-polarised): from 14 s (8 atoms, 45 k-points, 2 steps) to 39 s (8 atoms, 32 k-points, 12 steps) on 16 vCPUs (Intel Xeon), summing to 1.7 min.", "r²SCAN+U+rVV10 single point (8 atoms, 24 k-points, light settings): 20 s on 4 vCPUs (Intel Xeon).", "r²SCAN+U+rVV10 single point with band energies, 3 runs (16 atoms, spin-polarised): from 26 s (12 k-points, bands at 12 k-points) to 88 s (72 k-points, bands at 55 k-points) on 16 vCPUs (Intel Xeon), summing to 2.5 min.", "r²SCAN+U+rVV10+SOC single point with band energies (16 atoms, 12 k-points, bands at 12 k-points): 28 s on 16 vCPUs (Intel Xeon).", "Together these used 1.9 vCPU-hours."]}}